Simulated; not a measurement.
{"formula": "Rh2TaGe", "space_group": "I4/mmm", "property": "optical response and colour of a metal", "method": {"name": "r²SCAN", "program": "dft", "known_error": "In our tests on 21 metals, its reflectance near 633 nm missed the measured one by 4 percentage points in the median, but by 19 to 28 in copper, TiN and AuAl₂, and in an earlier test by 38 in VN."}, "notes": ["The spectrum is that of independent particles, without local fields or spin–orbit coupling. The free electrons' damping isn't calculated, but taken as 0.1 eV. The transitions between bands are smeared by 0.1 eV, and their lifetimes, which would smooth peaks and dips, are left out.", "A reflectance is a flat surface's at normal incidence, and the colour is that of its mirror reflection in daylight. They and ε are means over polarisations. The film is free-standing and has that mean ε, and the sunlight is AM1.5G. The sphere is far smaller than the wavelength, and a value for a range is a mean over photon energy.", "The lowest plasmon is taken as the first energy at which ε₁ rises through zero with an ε₂ under 2, or under 5 if that zero is sharp. The strongest peak of energy loss can lie far higher. Over 8 eV ε₁ often grazes zero, so the plasmon can be many eV wide, and another zero could have counted. Its energy hasn't been tested against measurement."], "structure": {"cell": {"a": 3.911, "c": 7.69}, "sites": [["Rh", "4d", 0, 0.5, 0.25], ["Ta", "2a", 0, 0, 0], ["Ge", "2b", 0, 0, 0.5]], "relaxed_in": "r²SCAN", "starting_structure": "a calculated one from the Alexandria database"}, "values": {"unscreened_plasma_energy_of_free_electrons_eV": 4.35, "least_unscreened_plasma_energy_over_polarisations_eV": 4.17, "polarisation_of_plasmon_and_onset": "along c", "lowest_plasmon_eV": 17.95, "interband_onset_eV": null, "reflectance_percent": {"450 nm": 51, "550 nm": 53, "633 nm": 51, "650 nm": 51}, "permittivity_at_633_nm": {"ε1": 9.6, "ε2": 24}, "interband_ε2": {"0.5 eV": 27, "0.75 eV": 24, "1 eV": 32, "1.25 eV": 26, "1.5 eV": 24, "2 eV": 23, "3 eV": 23, "5 eV": 15}, "colour_CIELAB": {"L*": 77, "a*": -1, "b*": 1, "C*": 1}, "sunlight_absorbed_by_an_opaque_piece_percent": 46, "daylight_through_a_10_nm_film_percent": 20, "width_of_hyperbolic_range_eV": 0.0, "absorption_of_a_small_sphere_in_water_um2_per_um3": {"400 to 700 nm": 9.3, "700 to 1350 nm": 4.3}, "mean_interband_ε2_from_800_to_2500_nm": 27}, "ground_state": {"method": "r²SCAN", "program": "dft", "energy_above_hull_meV_per_atom": 70, "magnetic_order": "none"}, "notes_on_the_results": {"notes": ["The free electrons' plasma energy is 4.35 eV (4.2 across c and 4.7 along c). The plasmon is given for light polarised along c, where the crystal conducts best. That polarisation's ε₁ first rises through zero at 0.84 eV, but with an ε₂ of 32 that is too damped to count as a plasmon. The lowest zero that is sharp, or has little loss, is the plasmon at 17.95 eV.", "Up to 8 eV, the mean ε₂ of the transitions between bands has local peaks of 33 at 1.0 eV and 23 at 2.9 eV. For light polarised along c, the ε₂ of the transitions between bands is already over 1 at 0.3 eV, the lowest energy that is looked at, so no onset is given. A clear window, in which it stays under 1 just above the plasmon, is looked for only where the plasmon lies under 5 eV.", "At 633 nm, by axis, ε is 10 + 17i across c and 8.1 + 38i along c. Depending on the polarisation, it reflects 45% across c and 61% along c, a contrast of 15 points by the unrounded values.", "The absorption of a small sphere of it in water has no strong, clear peak between 0.5 and 5 eV, but rises to 37 μm² per μm³ by 5 eV. The sphere's plasmon needs ε₁ near −3.5 and a small ε₂.", "From 2.11 eV to 2.46 eV, ε₁ is negative for one polarisation and positive for another, and that is the widest of several such stretches. But to count as hyperbolic it has to be larger in size than ε₂ in both, and no such range is 0.05 eV wide. Within that stretch it comes nearest at 2.28 eV, where ε is 13 + 20i across c and −5.7 + 25i along c."]}, "run_times": {"this_property": ["r²SCAN single point with independent-particle optics (4 atoms, 972 k-points, 486-point k-mesh for the optics, 66 bands, k·p interpolation between the k-points): 53 s on 4 vCPUs (AMD EPYC)."]}}